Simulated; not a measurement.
{"formula": "CaVF4", "space_group": "I4_1md", "property": "relaxed structure and formation energy", "method": {"name": "r²SCAN+U (U = 1 eV on V)", "program": "dft", "known_error": "On oxides and halides with a U in our tests, it missed measured formation enthalpies by 0.03 eV per atom and volumes by 1% on average. Its competing phases and elements may have used one too. Put on one zero, their energies agreed within 0.13 meV per atom in nine of ten, but about one magnetic run in fifty ended in another state."}, "notes": ["The hull is built from a list of measured and predicted phases of these elements, in the same method. Most of those were relaxed by a learned potential and then loosely by DFT, which in a few left the potential's cell as it was.", "The energies of the metals with a U, and of O₂, F₂ and Cl₂, each have a shift that is fitted to measured formation enthalpies.", "In our tests on fluorides of Cr and Co, the method favoured the metal's higher valence by about 0.2 eV per metal atom, which bears on the energy above the hull.", "A label such as F1 counts that element's sites, in the structure's order.", "The formation energy is relative to fcc Ca, V's fitted energy and F₂'s fitted energy.", "In our tests on five chlorides and bromides, the gap in r²SCAN with a U was up to 1.5 eV too narrow. We have tested no fluoride, whose gap may be several eV too narrow.", "r²SCAN+U can choose the wrong magnetic order, or give one to a crystal that really has none."], "caution": "Some of these results are doubtful; see the notes after them.", "values": {"formation_energy_eV_per_atom": -3.573, "energy_above_hull_meV_per_atom": 55, "band_gap_eV": 2.39, "gap_is_direct": true, "least_direct_gap_eV": 2.39, "density_g_per_cm3": 3.28, "volume_Å3_per_atom": 14.09, "magnetic_order": "ferromagnetic", "kind_of_order_is_decided_in_this_method": false, "net_moment_μB_per_formula_unit": 3.0, "dimensions_of_bonding": 3, "is_polar": true, "nearest_neighbours_Å": {"V–F": 2.07, "Ca–F": 2.2}, "neighbours": {"Ca": "6 F (2 at 2.20, 2 at 2.24 and 2 at 2.28 Å) [CaF₆ octahedron, angles 73 to 105°]", "V": "6 F (2 at 2.07, 2 at 2.13 and 2 at 2.14 Å) [VF₆ octahedron, angles 80 to 99°]", "F1": "1 V at 2.07 Å and 2 Ca at 2.20 and 2.24 Å", "F2": "2 V at 2.13 and 2.14 Å and 1 Ca at 2.28 Å"}, "shortest_distances_of_other_pairs_Å": {"Ca–V": 3.39, "Ca–Ca": 3.92, "V–V": 3.92}, "lowest_mixture_of_other_formulas": [{"formula": "CaF2", "space_group": "Fm-3m", "share_of_atoms": 0.5, "formation_energy_eV_per_atom": -4.259, "structure_is_from": "the Materials Project"}, {"formula": "VF2", "space_group": "P4_2/mnm", "share_of_atoms": 0.5, "formation_energy_eV_per_atom": -2.998, "structure_is_from": "the Materials Project"}], "energy_above_that_mixture_meV_per_atom": 55}, "structure": {"cell": {"a": 7.058, "c": 6.789}, "sites": [["Ca", "4a", 0, 0, 0], ["V", "4a", 0, 0, 0.4988], ["F", "8b", 0, 0.1893, 0.2655], ["F", "8b", 0, 0.1988, 0.736]], "relaxed_in": "r²SCAN+U (U = 1 eV on V)", "before_relaxation": {"source": "a calculated one from the Alexandria database", "space_group": "Fdd2", "cell": {"a": 9.545, "b": 10.61, "c": 6.91}, "sites": [["Ca", "8a", 0, 0, 0], ["V", "8a", 0, 0, 0.498], ["F", "16b", 0.0996, 0.098, 0.7365], ["F", "16b", 0.1025, 0.0884, 0.2634]]}}, "notes_on_the_results": {"notes": ["DFT reaches this structure both by itself and after a learned potential has taken the relaxation's first steps. No distortion of lower symmetry was looked for, except any that an order of spins or orbitals brings, so the crystal may be unstable against one.", "The lowest orders that were compared lie within 1 meV per magnetic atom of each other, so in this method the crystal would order only below about 10 K, if at all, unless other pairs of spins couple more strongly.", "The crystal's relaxation began in space group Fdd2 with 12 atoms in the primitive cell, and ended within 0.03 Å of the higher symmetry of space group I4_1md.", "Through its 6 F, Ca shares edges with 2 V, and corners with 4 Ca (Ca–F–Ca 124°) and 4 V. Through its 6 F, V shares edges with 2 Ca, and corners with 4 Ca and 4 V (V–F–V 133°).", "Another structure of this formula, one from the Materials Project in space group C2/c, lies 15 meV per atom above the crystal.", "The magnetic order is undecided, since the lowest states are too close to rank with confidence.", "The gap depends on the order: in r²SCAN+U and on the same k-points, another state, with opposed spins and no net moment, has a gap that is 0.20 eV wider.", "Occupations of the d shells' natural orbitals, out of 1 for each spin, with U = 1 eV on V: V, majority 1.00 × 2, 0.99, 0.11, 0.10 and minority 0.09 × 2, 0.03 × 3.", "The band gap is direct, at Γ. Both edges of the gap belong to the majority spin. The valence bands are as high at a point near k = (0.17, 0.17, 0), to within 0.01 eV. Here k is in the reciprocal axes of the conventional cell."]}, "run_times": {"relaxation_and_ground_state": ["The learned potential PET-OMat, first guess at the structure, which DFT may not use (12 atoms): 12 s on 4 vCPUs (AMD EPYC).", "r²SCAN+U single point, 9 runs: from 10 s (12 atoms, 32 k-points, light settings) to 24 s (24 atoms, 16 k-points, spin-polarised, light settings) on 4 vCPUs (AMD EPYC), summing to 2.7 min.", "r²SCAN+U single point (24 atoms, 108 k-points, spin-polarised): 19 s on 16 vCPUs (AMD EPYC).", "r²SCAN+U relaxation, 3 runs (spin-polarised): from 14 s (12 atoms, 6×6×6 k-mesh, 2 steps) to 40 s (24 atoms, 32 k-points, 7 steps) on 16 vCPUs (AMD EPYC), summing to 70 s.", "r²SCAN+U relaxation (12 atoms, 32 k-points, spin-polarised, 6 steps): 27 s on 4 vCPUs (AMD EPYC).", "r²SCAN+U single point with band energies, 2 runs (12 atoms, 6×6×6 k-mesh, spin-polarised): 13 s (bands at 18 k-points) and 19 s (bands at 67 k-points) on 16 vCPUs (AMD EPYC).", "Together these used 46 vCPU-minutes."]}}